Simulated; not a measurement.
{"formula": "Ca6Pd2Ag", "space_group": "Immm", "property": "Bader charges", "method": {"name": "r²SCAN, with Bader's analysis of the density", "program": "our DFT code", "known_error": "In our tests on over 100 crystals, our DFT code's and VASP's mean charges of an element differed by 0.01 e in the median, and by about 0.3 e at most, in perchlorates, where our DFT code's match a calculation with all the electrons."}, "notes": ["Sites are numbered by element in the order of the structure's list, and are given only where an element's atoms differ by 0.05 e or more.", "A Bader charge is not an oxidation state: in a salt it's usually smaller, and in an alloy it also counts how the atoms share the space.", "Our own script averages the atoms' charges, and gives any maximum of the density on a bond between two like atoms of a non-metal or metalloid to those atoms.", "Electrons between the atoms, as in an electride, count as an atom's unless the density has a maximum there."], "values": {"mean_charges_e": {"Ca": 1.12, "Pd": -2.3, "Ag": -2.11}, "charges_of_unlike_sites_e": {"Ca1": 0.94, "Ca2": 1.18, "Ca3": 1.24, "Ag1": -2.6, "Ag2": -1.62}, "mean_basin_volumes_Å3": {"Ca": 20.0, "Pd": 44.5, "Ag": 53.5}}, "structure": {"cell": {"a": 9.667, "b": 9.993, "c": 10.867}, "sites": [["Ca", "8l", 0, 0.3076, 0.2435], ["Ca", "8m", 0.1799, 0, 0.1592], ["Ca", "8n", 0.2862, 0.3249, 0], ["Pd", "4g", 0, 0.1939, 0], ["Pd", "4i", 0, 0, 0.372], ["Ag", "2b", 0, 0.5, 0.5], ["Ag", "2d", 0.5, 0, 0.5]], "relaxed_in": "r²SCAN", "starting_structure": "a calculated one from the Alexandria database"}, "ground_state": {"method": "r²SCAN", "program": "our DFT code", "energy_above_hull_meV_per_atom": 34, "magnetic_order": "none"}, "run_times": {"this_property": ["Our DFT code, r²SCAN single point with Bader charges (18 atoms, 192 k-points): 17 s on 16 vCPUs (AMD EPYC)."]}}